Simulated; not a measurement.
{"material": "amorphous Ta₂O₅", "defect": "Zr in place of Ta", "method": "These results are calculated by density functional theory, in the hybrid HSE06 unless a key names another functional. The film is modelled by 6 periodic cells, with no surface, which were chosen from 8 for a low energy and a wide gap. First the learned potential PET-MAD-S 1.6 quenched them from the melt at about 70 K/ps, with springs to keep hot anions from pairing. r²SCAN then aged each by keeping whichever of over 100 local disturbances lowered it, and r²SCAN+rVV10 relaxed it to zero stress. Plain r²SCAN then relaxed its atoms once more. Each site is a random Ta atom of a cell. The film only relaxes about the defect, and isn't melted or annealed with it, so an impurity that was there during growth may be bonded otherwise. Our plane-wave PAW DFT code relaxed each charge at fixed volume and spin, first in r²SCAN (500 eV) from distorted starts and from the neighbouring charges' structures, and then in HSE06 (450 eV) from the best of those, at Γ. Spin–orbit coupling and zero-point motion are left out. Charged cells have Kumagai and Oba's correction, and vertical levels that of Gake et al., both in our own code, with the film's dielectric constants from perturbation theory in r²SCAN, at Γ in one to three of its cells.", "known_error": "In our tests, mostly on vacancies, H and main-group guests in oxides and nitrides, a site's thermodynamic level in HSE06 moved by 0.05 eV in VASP at the same structures (root mean square), by 0.2 in a cell four times as large, and by 0.2 with 60% more starts, which moved a mean of six sites by 0.1. Most hardly moved, and a few by 1 eV or more. Those starts moved HSE06's vertical levels by 0.4 eV, and formation energies in both HSE06 and r²SCAN by 0.2, apart from two sites in Si₃N₄. Where we compared them, HSE06's gaps of such cells lay from about 1.5 eV under measured ones (SiO₂ and AlN) to about 1 over (Nb₂O₅), so whether a level near an edge is in a real film's gap isn't settled.", "check_against_measurements": "In HSE06, eleven vertical levels in amorphous oxides were 0.9 eV from measured absorption, photoemission and detrapping energies (root mean square), which misses our bar of 0.6, though an absorption also has the attraction that these leave out. The error in a change was 1.2 eV, against 2.1 for predicting none. HSE06's thermodynamic levels in two silicate glasses failed against redox potentials in melts: under 80% of pairs were in order, and changes were worse than predicting none. A melt compensates each charge and these cells don't, and the errors follow the defect's charge, by about 1 eV for each unit.", "definitions": "A level is the Fermi level at which two relaxed charges are equal in energy, whatever barrier lies between them. A vertical level keeps the atoms of its first charge, and has no attraction between electron and hole. Each method's edges are its own highest filled and lowest empty levels of the same cell with nothing added. They can be tail states, and they and the film's own traps can lie on the miscoordinated atoms that a fast quench leaves. U is the level at which a charge gains an electron less that at which it loses one. It is given only at sites where every carrier is on or beside the defect, and the spin on the Zr changes in both steps with no bond between anions made or broken, so its mean needn't be the difference of the mean levels. A carrier counts as spread if under about half of it lies in a sphere of 15 atoms' volume. So small a cell can't hold a shallow, hydrogen-like state. A state with no unpaired electron is spin-restricted. Each method has its own state of each charge, which is the lowest that it found, except that one with a spread carrier has to be 0.7 eV lower to count, and one with a carrier trapped elsewhere 0.5 eV. Charges that weren't tried can be lower, as the film itself can trap further carriers. A bond is any contact within 0.45 Å of the covalent radii's sum that no third atom bridges at over 80°. Formation energies have the Fermi level at the method's own valence edge, and exchange atoms with ω-Zr and bcc Ta. They leave out what the glass itself gained, where undoing the defect shows a gain. If the Zr held all the change, its formal valence would be the charge plus 5. An atom's spin or share is that in its Voronoi cell.", "charges_tried": ["0", "−1", "−2"], "site": "3 of 6", "place_angstrom": [1.64, 8.18, 2.1], "bonds_of_the_Ta_that_was_there_in_r2scan": "O at 1.89, O at 1.92, O at 1.99, O at 2.02, O at 2.04, O at 2.14 Å", "the_host_cells_atoms_by_number_of_bonds_in_r2scan": {"O": {"2": 53, "3": 22}, "Ta": {"5": 11, "6": 16, "7": 3}}, "structure_before_relaxing_made_from_the_r2scan_host": {"lattice_angstrom": [[11.624, -0.407, 0.183], [-0.397, 11.579, -0.076], [0.184, -0.077, 10.814]], "positions_angstrom": {"O1": [2.91, 5.74, 5.23], "O2": [9.47, 3.87, 9.41], "O3": [9.46, 6.57, 5.04], "O4": [4.05, 11.35, 11.11], "O5": [1.87, 8.79, 4.01], "O6": [4.8, 4.68, 3.79], "O7": [8.58, 9.22, 6.25], "O8": [9.9, 10.97, 2.96], "O9": [0.18, 5.49, 5.6], "O10": [2.19, 9.93, 1.69], "O11": [-0.23, 8.32, 6.18], "O12": [9.39, 3.57, 1.46], "O13": [-0.16, 4.14, 3.32], "O14": [2.23, 11.22, 5.72], "O15": [3.24, 1.93, 1.43], "O16": [4.48, 6.99, 6.96], "O17": [4.44, 8.81, 9.88], "O18": [5.48, 8.97, 5.09], "O19": [1.56, 3.87, 1.14], "O20": [4.92, 6.21, 9.63], "O21": [5.24, 0.93, 8.6], "O22": [9.74, 9.31, 0.92], "O23": [8.48, 1.84, 3.33], "O24": [10.16, 2.31, 7.24], "O25": [7.59, 8.34, 3.46], "O26": [4.18, 1.59, 3.75], "O27": [10.09, -0.37, 7.92], "O28": [4.41, 3.44, 9.27], "O29": [1.49, 6.33, 2.96], "O30": [11.2, 1.51, 1.53], "O31": [-0.09, 6.08, 8.19], "O32": [5.13, 4.33, 6.66], "O33": [-0.27, 8.4, 2.58], "O34": [5.94, 2.55, 2.35], "O35": [7.23, 10.84, 2.43], "O36": [6.73, 3.68, 8.77], "O37": [1.76, 13.21, -1.05], "O38": [2.32, 7.27, 9.05], "O39": [6.88, 7.98, 7.79], "O40": [6.9, 8.16, 10.64], "O41": [7.65, 4.67, 3.51], "O42": [7.25, 4.02, 0.59], "O43": [9.58, 0.05, 10.85], "O44": [4.47, 10.83, 3.06], "O45": [11.07, 4.9, 0.4], "O46": [9.02, 6.4, 2.07], "O47": [0.69, 7.58, 11.17], "O48": [9.08, 4.74, 6.98], "O49": [2.39, 8.75, 6.8], "O50": [6.99, 10.84, 4.9], "O51": [8.37, 1.56, 9.04], "O52": [4.29, 4.05, 0.85], "O53": [3.9, 2.04, 6.41], "O54": [9.53, 7.35, 7.84], "O55": [-0.35, 10.74, 5.89], "O56": [5.95, 5.96, 11.87], "O57": [0.88, 0.93, 7.91], "O58": [3.18, -1.08, 8.9], "O59": [7.08, 11.04, 7.51], "O60": [3.07, 7.34, 1.13], "O61": [5.25, 8.53, 2.11], "O62": [0.72, -0.31, 0.19], "O63": [7.61, 5.75, 9.79], "O64": [0.04, 9.92, 8.49], "O65": [0.96, 2.04, 5.49], "O66": [4.92, 9.73, 7.63], "O67": [6.52, 6.42, 5.03], "O68": [2.02, 0.41, 3.39], "O69": [6.92, -0.78, 10.13], "O70": [1.96, 4.55, 9.61], "O71": [7.03, 2.34, 6.74], "O72": [9.84, 0.5, 5.37], "O73": [8.9, 9.35, 9.11], "O74": [9.72, 6.78, 10.38], "O75": [2.49, 3.43, 3.85], "Ta76": [10.29, 7.63, 1.27], "Ta77": [10.3, 11.22, 1.13], "Ta78": [0.98, 6.12, 9.67], "Ta79": [8.75, 0.09, 3.91], "Ta80": [5.81, 4.73, 10.26], "Ta81": [4.82, 5.68, 5.52], "Ta82": [10.14, 9.24, 7.38], "Ta83": [10.43, 6.03, 6.7], "Ta84": [1.26, 9.54, 5.57], "Ta85": [11.37, 3.35, 1.74], "Ta86": [1.44, 5.05, 4.26], "Ta87": [9.15, 4.9, 10.83], "Ta88": [5.32, 2.56, 7.62], "Ta89": [5.12, -0.74, 9.55], "Ta90": [2.95, 3.08, 10.59], "Ta91": [7.98, 7.63, 9.27], "Ta92": [4.91, 7.6, 0.51], "Ta93": [6.03, 9.7, 3.36], "Ta94": [8.53, -0.27, 9.2], "Ta95": [7.65, 3.27, 2.39], "Ta96": [1.54, -0.26, 9.19], "Ta97": [6.67, 9.5, 6.53], "Ta98": [4.18, 3.25, 2.73], "Ta99": [2.67, 1.37, 5.02], "Ta100": [3.47, 0.06, 2.2], "Ta101": [11.16, 0.83, 6.7], "Ta102": [8.04, 6.6, 3.88], "Ta103": [8.47, 3.08, 7.84], "Ta104": [3.69, 8.22, 8.07], "Zr105": [1.64, 8.18, 2.1]}}, "gap_in_hse06_ev": 4.79, "gap_in_r2scan_ev": 3.71, "levels": [{"charges": "0/−1", "above_valence_edge_in_hse06_ev": 0.91, "below_conduction_edge_in_hse06_ev": 3.88, "above_valence_edge_in_r2scan_ev": 0.21, "notes_on_hse06": ["Here the spin changes on the atoms beside the Zr, and hardly on the Zr itself."]}, {"charges": "−1/−2", "above_valence_edge_in_hse06_ev": 4.71, "below_conduction_edge_in_hse06_ev": 0.08, "above_valence_edge_in_r2scan_ev": 3.79, "notes_on_hse06": ["Here a carrier lies mainly on the film's atoms beyond the defect's first neighbours at charge −2, in a trap that the film has anyway or that the defect made."]}], "vertical_levels": [{"from_charge": "0", "to_charge": "−1", "above_valence_edge_in_hse06_ev": 2.57, "below_conduction_edge_in_hse06_ev": 2.22}], "states_in_hse06": [{"charge": "0", "unpaired_electrons": 1, "carriers": "on or beside the defect", "lowest_of_the_charges_tried_at_fermi_levels": "below 0.91 eV", "formation_energy_in_r2scan_ev": 0.78, "bonds_of_the_added_Zr": "O at 1.99, O at 2.04, O at 2.04, O at 2.08, O at 2.17, O at 2.25 Å", "atoms_with_most_spin": [{"atom": "O10", "spin": 0.84, "from_the_added_atom_angstrom": 2.2, "bonds": "Ta at 2.03, Zr at 2.17 Å"}], "other_minima": [{"uncorrected_energy_over_this_in_hse06_ev": -0.23, "unpaired_electrons": 1, "carriers": "some trapped elsewhere in the film"}], "unpaired_electrons_tried_in_either_method": [1], "starts": {"HSE06": 4, "r²SCAN": 8}, "largest_force_ev_per_angstrom": 0.031, "relaxed_positions_of_atoms_that_moved_over_0.15_angstrom": {"O1": [2.88, 5.45, 5.47], "O5": [1.76, 8.96, 4.02], "O10": [2.25, 10.03, 1.79], "O22": [9.87, 9.28, 1.03], "O29": [1.73, 6.18, 3.12], "O33": [-0.34, 8.02, 2.65], "O35": [7.35, 10.75, 2.43], "O44": [4.63, 10.91, 3.05], "Ta86": [1.45, 4.91, 4.37], "Ta100": [3.63, 0.19, 2.24], "Zr105": [1.64, 7.98, 2.18]}}, {"charge": "−1", "unpaired_electrons": 0, "lowest_of_the_charges_tried_at_fermi_levels": "above 0.91 eV and below 4.71 eV", "formation_energy_in_r2scan_ev": 0.98, "correction_included_in_hse06_ev": 0.06, "bonds_of_the_added_Zr": "O at 2.01, O at 2.02, O at 2.05, O at 2.11, O at 2.12, O at 2.29 Å", "unpaired_electrons_tried_in_either_method": [0], "starts": {"HSE06": 1, "r²SCAN": 7}, "largest_force_ev_per_angstrom": 0.026, "relaxed_positions_of_atoms_that_moved_over_0.15_angstrom": {"O1": [2.89, 5.5, 5.44], "O5": [1.81, 8.91, 4.11], "O29": [1.68, 6.24, 3.1], "O32": [5.28, 4.31, 6.61], "O33": [-0.32, 8.17, 2.63]}}, {"charge": "−2", "unpaired_electrons": 1, "carriers": "some trapped elsewhere in the film", "lowest_of_the_charges_tried_at_fermi_levels": "above 4.71 eV", "formation_energy_in_r2scan_ev": 4.77, "correction_included_in_hse06_ev": 0.2, "bonds_of_the_added_Zr": "O at 2.02, O at 2.02, O at 2.06, O at 2.10, O at 2.11, O at 2.27 Å", "atoms_with_most_spin": [{"atom": "Ta83", "spin": 0.43, "from_the_added_atom_angstrom": 5.5, "bonds": "O at 1.91, O at 1.97, O at 1.97, O at 2.04, O at 2.05, O at 2.14 Å"}, {"atom": "Ta78", "spin": 0.12, "from_the_added_atom_angstrom": 3.9, "bonds": "O at 1.81, O at 1.88, O at 1.88, O at 2.06, O at 2.16 Å"}], "unpaired_electrons_tried_in_either_method": [1], "starts": {"HSE06": 2, "r²SCAN": 8}, "largest_force_ev_per_angstrom": 0.024, "relaxed_positions_of_atoms_that_moved_over_0.15_angstrom": {"O1": [2.88, 5.53, 5.4], "O29": [1.63, 6.23, 3.08], "O33": [-0.33, 8.19, 2.63]}}]}